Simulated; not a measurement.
{"formula": "CaCuMgF6", "space_group": "C2/c", "property": "a calculation that gave no result", "of": {"calculation": "magnetocrystalline anisotropy", "settings": {"functional": "r2SCAN", "self-consistent": false}}, "method": {"name": "magnetocrystalline anisotropy, for the crystal as relaxed in r²SCAN+U (U = 3 eV on Cu)", "program": "dft"}, "notes": ["The remaining notes are on the crystal's structure and ground state.", "In our tests on five chlorides and bromides, the gap in r²SCAN with a U was up to 1.5 eV too narrow. We have tested no fluoride, whose gap may be several eV too narrow.", "r²SCAN+U can choose the wrong magnetic order, or give one to a crystal that really has none.", "With a U, an order of the d orbitals can distort a crystal far more than it really does."], "caution": "The crystal's structure or ground state is in some doubt; see the notes after the results.", "structure": {"cell": {"a": 5.108, "b": 9.158, "c": 9.752, "beta": 91.2}, "sites": [["Ca", "4a", 0, 0, 0], ["Cu", "4e", 0, 0.3341, 0.25], ["Mg", "4e", 0, 0.6648, 0.25], ["F", "8f", 0.1496, 0.4918, 0.6379], ["F", "8f", 0.1825, 0.1758, 0.134], ["F", "8f", 0.1824, 0.1759, 0.6442]], "relaxed_in": "r²SCAN+U (U = 3 eV on Cu)", "starting_structure": "a calculated one from the Alexandria database"}, "ground_state": {"method": "r²SCAN+U", "program": "dft", "energy_above_hull_meV_per_atom": 46, "magnetic_order": "ferromagnetic", "kind_of_order_is_decided_in_this_method": false}, "notes_on_the_results": {"notes": ["The anisotropy is not settled, since second variation couldn't be solved, and self-consistent runs alone aren't made for an order of so low a symmetry. The finest k-mesh has 48 points, with a smearing of 0.05 eV.", "The remaining notes are on the crystal's structure and ground state.", "The crystal's relaxation began in space group P-31c with 18 atoms in the primitive cell, and didn't keep that symmetry.", "The magnetic order is undecided, since the lowest states are too close to rank with confidence.", "The gap depends on the order: in r²SCAN+U and on the same k-points, another state, with opposed spins and no net moment, has a gap that is 0.05 eV wider."]}, "run_times": {"this_calculation": ["r²SCAN single point with force-theorem magnetic anisotropy, stopped by an error (18 atoms, 48 k-points, spin-polarised): 28 s on 16 vCPUs (AMD EPYC).", "r²SCAN single point (18 atoms, 48 k-points, spin-polarised): 40 s on 4 vCPUs (AMD EPYC).", "pymatgen, Ewald sums of magnetic dipoles: 1 s on 4 vCPUs (AMD EPYC).", "Together these used 10 vCPU-minutes."]}}